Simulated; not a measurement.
{"formula": "As", "space_group": "R-3m", "property": "the elastic constants, and the bulk, shear and Young's moduli", "method": {"name": "small strains, starting from the crystal as relaxed in rVV10", "program": "VASP 6.6.1", "run_in": "rVV10", "as_run": ["VASP strained the relaxed crystal, in rVV10."], "by_quantity": ["bulk modulus: rVV10, Hill's mean"], "in_general": "The cell is strained slightly along each independent direction, its atoms are relaxed, and the elastic constants are read from the stresses, in the ground state's own method and magnetic order. The moduli are Hill's means for a dense polycrystal at 0 K. They say how a perfect crystal gives at first, and nothing of when it yields or breaks. Our DFT code, VASP or ABINIT gives the forces and stresses, and our own scripts fit the constants to them. Outside our DFT code they also relax the atoms, and they correct VASP's stress for its cutoff."}, "notes": ["VASP strained the relaxed crystal, in rVV10."], "caution": "Some of these results are doubtful; see the notes after them.", "values": {"bulk_modulus_in_GPa": 42, "shear_modulus_in_GPa": 24, "Young's_modulus_in_GPa": 60}, "structure": {"cell": {"a": 3.842, "c": 11.149}, "sites": [["As", "6c", 0, 0, 0.2252]], "relaxed_in": "rVV10", "starting_structure": "a measured one from the Crystallography Open Database"}, "notes_on_the_results": {"notes": ["Elastic constants in GPa (atoms relaxed under strains of about 2%, x along a and y in the plane of a and b): C₁₁ = 113, C₁₂ = 39.7, C₁₃ = 30.0, C₃₃ = 32.4, C₄₄ = 26.7, C₁₄ = −15.9.", "A polycrystal, by Hill's mean: bulk modulus 41.6 GPa, shear modulus 23.6 GPa, Young's modulus 59.5 GPa, Poisson's ratio 0.26. The crystal is so anisotropic that the mean is only a rough guide, since Reuss's and Voigt's bounds put the bulk modulus between 32.3 and 51.0 GPa and the shear modulus between 18.5 and 28.7 GPa."]}, "run_times": {"this_calculation": ["The learned potential PET-OMat, finite-difference Hessian to precondition DFT's relaxation, 4 runs (2 atoms): 8 to 10 s each on 4 vCPUs (Intel Xeon), summing to 34 s.", "VASP, rVV10 relaxation in a fixed cell for the elastic constants, 4 runs (2 atoms, 21×21×21 k-mesh): from 6.5 min to 8.7 min (both of those: 3 steps) on 16 vCPUs, summing to 31 min.", "Together these used 8.3 vCPU-hours."]}}